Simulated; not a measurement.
{"formula": "LiClO4", "space_group": "Pnma", "property": "Bader charges", "method": {"name": "r²SCAN, with Bader's analysis of the density", "program": "our DFT code", "known_error": "In our tests on over 100 crystals, our DFT code's and VASP's mean charges of an element differed by 0.01 e in the median, and by about 0.3 e at most, in perchlorates, where our DFT code's match a calculation with all the electrons."}, "notes": ["A Bader charge is not an oxidation state: in a salt it's usually smaller, and in an alloy it also counts how the atoms share the space.", "Our own script averages the atoms' charges, and gives any maximum of the density on a bond between two like atoms of a non-metal or metalloid to those atoms.", "The remaining notes are on the crystal's structure and ground state.", "The gap in r²SCAN is typically 20 to 30% too narrow, by our tests."], "caution": "The crystal's structure or ground state is in some doubt; see the notes after the results.", "structure": {"cell": {"a": 8.653, "b": 6.776, "c": 4.826}, "sites": [["Li", "4a", 0, 0, 0], ["Cl", "4c", 0.1823, 0.25, 0.4642], ["O", "4c", 0.1301, 0.25, 0.7487], ["O", "4c", 0.3508, 0.25, 0.4545], ["O", "8d", 0.128, 0.0746, 0.3274]], "relaxed_in": "r²SCAN", "starting_structure": "a measured one from the Crystallography Open Database"}, "values": {"mean_charges_e": {"Li": 0.93, "Cl": 3.44, "O": -1.09}, "mean_basin_volumes_Å3": {"Li": 3.3, "Cl": 5.1, "O": 15.4}}, "ground_state": {"method": "r²SCAN", "program": "our DFT code", "energy_above_hull_meV_per_atom": 64, "magnetic_order": "none"}, "notes_on_the_results": {"notes": ["The remaining notes are on the crystal's structure and ground state.", "Learned potentials relaxed some other structures of this formula and put them higher, and DFT didn't calculate them, so one may still be lower."]}, "run_times": {"this_property": ["Our DFT code, r²SCAN single point with Bader charges (24 atoms, 144 k-points): 9 s on 16 vCPUs (AMD EPYC)."]}}